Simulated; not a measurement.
{"formula": "CsCaIBr2", "space_group": "I4/mcm", "property": "effective masses", "method": {"name": "r²SCAN+rVV10 without spin–orbit coupling or phonons, as the bare bands' conductivity masses, averaged over each edge's carriers at 300 K", "program": "The DFT code and BoltzTraP2 26.3.1", "known_error": "In our tests against HSE06 with spin–orbit coupling, r²SCAN's mean masses were 8% off for the electrons of 12 semiconductors and 13% off for the holes of nine, which were mostly too light."}, "notes": ["A carrier's mass is the harmonic mean over directions.", "The distance to the next band is the least at one k-point, among the states within 0.1 eV of the edge.", "Spin–orbit coupling on its heavy atoms can change the masses markedly.", "Spin–orbit coupling splits a degenerate valence top, and can make the holes' density-of-states mass lighter.", "The remaining notes are on the crystal's structure and ground state.", "The gap of a halide in r²SCAN+rVV10 is typically 25 to 35% too narrow, by our tests.", "With spin–orbit coupling a gap in r²SCAN+rVV10 is usually too narrow, so it needn't be nearer the real one than the gap without."], "structure": {"cell": {"a": 7.855, "c": 12.43}, "sites": [["Cs", "4b", 0, 0.5, 0.25], ["Ca", "4c", 0, 0, 0], ["I", "4a", 0, 0, 0.25], ["Br", "8h", 0.1889, 0.6889, 0]], "relaxed_in": "r²SCAN+rVV10", "starting_structure": "a calculated one, made by putting other elements into a structure from the Materials Project or the Crystallography Open Database and relaxing it with the learned potential PET-OMat"}, "values": {"electron_mass_mₑ": 1.0, "electron_masses_by_direction_mₑ": {"in the ab plane": 1.2, "along c": 0.74}, "electron_density_of_states_mass_mₑ": 1.9, "effective_density_of_conduction_states_at_300_K_per_cm3": 6.8e+19, "conduction_bottom_at": "Γ", "distance_to_the_next_conduction_band_eV": 0.0, "hole_mass_mₑ": 2.5, "hole_masses_by_direction_mₑ": {"in the ab plane": 4.5, "along c": 1.3}, "hole_density_of_states_mass_mₑ": 5.0, "effective_density_of_valence_states_at_300_K_per_cm3": 2.8e+20, "valence_top_at": "Γ", "distance_to_the_next_valence_band_eV": 0.0}, "ground_state": {"method": "r²SCAN+rVV10", "program": "dft", "energy_above_hull_meV_per_atom": 4, "magnetic_order": "none"}, "notes_on_the_results": {"notes": ["Two bands meet at the conduction bottom, to within 5 meV.", "Two bands meet at the valence top, to within 5 meV."]}, "run_times": {"this_property": ["r²SCAN+rVV10 single point with band energies, 2 runs (10 atoms, 3×3×3 k-mesh): 13 s (bands at 21 k-points) and 27 s (bands at 35 k-points) on 4 vCPUs (Intel Xeon).", "r²SCAN+rVV10 single point with band energies, 4 runs (10 atoms, 3×3×3 k-mesh): from 13 s to 28 s (both of those: bands at 320 k-points) on 16 vCPUs, summing to 77 s.", "BoltzTraP2, band interpolation and Boltzmann transport (10 atoms, 13 bands, 389 irreducible k-points): 14 s on 4 vCPUs (AMD EPYC).", "Together these used 24 vCPU-minutes."]}}